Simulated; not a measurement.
{"formula": "Ac2ScVO6", "space_group": "P2_1/c", "property": "magnetic ground state among collinear orders", "method": {"name": "r²SCAN+U (U = 1 eV on V)", "program": "dft", "known_error": "On oxides and halides with a U in our tests, it told rightly whether a magnet has a net moment or is an antiferromagnet in 158 of 184, missed measured ordered moments by 0.3 μB on average, and gave an order to 10 of 11 that really have none."}, "notes": ["The moments are spins alone, and a site's is that within a sphere whose radius is about 0.4 of its atom's shortest bond.", "The values with spin–orbit coupling rest on a further run, with no atom moved and the spins started along c. All the others leave it out.", "In our tests on oxides, the gap in r²SCAN with a U missed measured ones by 0.5 eV on average, and was about as often too wide as too narrow."], "caution": "Some of these results are doubtful; see the notes after them.", "structure": {"cell": {"a": 5.703, "b": 5.686, "c": 9.976, "beta": 124.78}, "sites": [["Sc", "2a", 0, 0, 0], ["Ac", "4e", 0.2539, 0.0239, 0.7505], ["V", "2d", 0.5, 0, 0.5], ["O", "4e", 0.1873, 0.01, 0.2505], ["O", "4e", 0.2599, 0.7152, 0.0328], ["O", "4e", 0.3183, 0.2255, 0.0331]], "relaxed_in": "r²SCAN+U (U = 1 eV on V)", "starting_structure": "a calculated one from the Alexandria database"}, "values": {"magnetic_order": "antiferromagnetic", "kind_of_order_is_decided_in_this_method": true, "net_moment_μB_per_formula_unit": 0.0, "site_moments_μB": {"V": [1.5, -1.5]}, "with_spin_orbit": {"sizes_of_spin_moments_μB": {"V": 1.5}}, "without_it_on_the_same_k_points": {"sizes_of_spin_moments_μB": {"V": 1.5}}, "list_of_orders": [{"order": "the ground state's order (spins opposed in none of the V–V pairs at 5.69 Å, none at 5.70 Å and all at 5.74 Å)", "energy_meV_per_magnetic_atom": -9.0}, {"order": "spins opposed in none of the V–V pairs at 5.69 Å, all at 5.70 Å and half at 5.74 Å", "energy_meV_per_magnetic_atom": -4.8}, {"order": "spins opposed in none of the V–V pairs at 5.69 Å, none at 5.70 Å and half at 5.74 Å", "energy_meV_per_magnetic_atom": -4.7}, {"order": "spins opposed in all of the V–V pairs at 5.69 Å, none at 5.70 Å and half at 5.74 Å", "energy_meV_per_magnetic_atom": -4.2}, {"order": "parallel spins", "energy_meV_per_magnetic_atom": 0}]}, "ground_state": {"method": "r²SCAN+U", "program": "dft", "energy_above_hull_meV_per_atom": 5}, "notes_on_the_results": {"notes": ["By their coarse meshes of k-points, the list's energies can be several meV off.", "Spins are parallel out to 5.70 Å, and opposed in all of the V–V pairs at 5.74 Å and in none at 8.05 Å. The spins form alternating (001) layers, 4.1 Å apart.", "This is the lowest state found from nine collinear starts. The list's distances and energies, per V, are from rougher runs with fewer k-points, on the structure relaxed from parallel spins. With the full k-points, and relaxed only where that promised a gain, this state lies 9.0 meV per V below parallel spins. Relaxing this order promised next to no gain, so its structure is the one to which the parallel start relaxed. The list leaves out further states, from −3.7 up.", "The electrons with a U may settle in several states, and this is the lowest that a search found in this cell."]}}